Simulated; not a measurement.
{"material": "amorphous Ge₀.₆Al₀.₄O₁.₃₁N₀.₃₃ on Si", "family": "amorphous insulators on silicon, germanium and other cubic channels", "design": {"channel": "Si", "host": "Ge", "guest": "Al", "share": 0.4, "nitrogen": 0.2}, "what": "one periodic stack of amorphous Ge₀.₆Al₀.₄O₁.₃₁N₀.₃₃ and Si(001), with two interfaces", "formula": "Al20Ge30N20O76Si88", "method": "A stack is periodic, with two abrupt interfaces on Si(001), and has no native oxide, interlayer, hydrogen or fixed charge. The insulator has just enough extra anions to take the electrons of the faces' cut bonds. The insulator was melted and quenched between the faces by the learned potential PET-MAD, with every mass set to 25 u, under restraints that keep the channel whole, its back bonds free of anions, the anions apart and the film unpolarised. Then r²SCAN relaxed it for up to about eight steps at one k-point, with the channel's inner planes held, and lined up the two sides by the potentials at their atoms. The insulator's edges are medians over 6 cells of the glass alone, which PET-MAD quenched and r²SCAN relaxed. They are from PBE0 with 1/ε∞ of exact exchange, in one snapshot of PET-MAD's zero-point and 300 K vibrations. The channel's edges are HSE06's at r²SCAN's lattice, with the valence edge raised as spin–orbit coupling raises r²SCAN's. The code is our DFT code, but for the channel's lattice and spin–orbit shift and the glass's ε∞, which are VASP's.", "check_against_measurements": {"summary": "This method failed its check, against internal photoemission from one group on 12 channels and photoemission from seven groups on silicon. Between channels, a change in the insulator's conduction edge over the channel's valence edge was 0.68 eV off (root mean square), where 0.5 was allowed and predicting no change gives 0.70. A change of insulator was 0.69 eV off for electrons, against 0.64, and 0.87 for holes, against 0.92. Without silica, both were about twice as far off as predicting no change. Against internal photoemission, the conduction edges of insulators other than silica lay 0.5 eV too low on silicon, on average, and 0.5 eV too high on germanium. Barriers for holes were 0.7 eV too high on average, and Al₂O₃'s and HfO₂'s on silicon 0.9 to 2.3 eV too high. Nine of the alloy channels weren't compared, SiGe among them. The channel's gap, which the barrier for electrons subtracts, is unchecked, as are the density, the permittivity and the bonds.", "properties": {}}, "caveats": ["The potential feels no long-range field, and it sets where the ions near the interface end up, and so the interface's dipole. Melting eight pairs again in r²SCAN moved their mean barriers by up to 0.7 eV, and the standard errors leave that out.", "A stack has a gap if r²SCAN gives it over 0.3 eV at its one k-point. The others are averaged in, and the mean is unsound if they are the majority.", "By our own rule, a cell is partly crystallised if its cations' strongest Bragg peak is over half a perfect crystal's. Glassy ones have 0.15 to 0.4 of it, and some lie between.", "The hybrid's gaps of these glasses can miss those of real films by about 2 eV either way. Silica's is 9.9 eV against a measured 8.9 (Afanas'ev and Stesmans, 2000)."], "this_stack": {"electron_barrier_ev": null, "hole_barrier_ev": null, "r2scan_gap_at_one_k_point_ev": 0.074}, "mean_of_all_stacks": {"electron_barrier_ev": null, "hole_barrier_ev": null, "percent_with_a_gap": 20.0}, "partly_crystallised": false, "strongest_bragg_peak_of_the_cations": 0.226, "mean_atom_of_the_channel_faces": {"bonds_to_insulator_anions": 2.125, "bonds_to_insulator_cations": 0.125, "bonds_along_the_face": 0.0, "share_with_under_four_bonds": 0.062}, "largest_force_left_ev_angstrom": 0.101, "quench_ps": 14.4, "structure_from_learned_potential": {"lattice_angstrom": [[10.88, 0.0, 0.0], [0.0, 10.88, 0.0], [0.0, 0.0, 32.476]], "sites_fractional": [["Si", 0.9816, 0.9901, 0.4301], ["Si", 0.2742, 0.2573, 0.4268], ["Si", 0.0469, 0.5535, 0.422], ["Si", 0.2459, 0.7508, 0.4059], ["Si", 0.4382, 0.9585, 0.4218], ["Si", 0.7428, 0.2517, 0.4223], ["Si", 0.5477, 0.5401, 0.4215], ["Si", 0.7534, 0.7566, 0.4205], ["Si", 0.1437, 0.3879, 0.3829], ["Si", 0.3644, 0.1198, 0.3777], ["Si", 0.1141, 0.8868, 0.3723], ["Si", 0.3863, 0.6198, 0.3752], ["Si", 0.6291, 0.3796, 0.3778], ["Si", 0.8778, 0.1305, 0.3788], ["Si", 0.6206, 0.8873, 0.3823], ["Si", 0.8885, 0.6367, 0.3785], ["Si", 0.0086, 0.2578, 0.339], ["Si", 0.2475, 0.0022, 0.3331], ["Si", 0.001, 0.7539, 0.3327], ["Si", 0.2557, 0.5005, 0.3347], ["Si", 0.4992, 0.2492, 0.3376], ["Si", 0.7497, 0.0058, 0.3373], ["Si", 0.5072, 0.7558, 0.336], ["Si", 0.7574, 0.505, 0.3367], ["Si", 0.125, 0.125, 0.2931], ["Si", 0.375, 0.375, 0.2931], ["Si", 0.125, 0.625, 0.2931], ["Si", 0.375, 0.875, 0.2931], ["Si", 0.625, 0.125, 0.2931], ["Si", 0.875, 0.375, 0.2931], ["Si", 0.625, 0.625, 0.2931], ["Si", 0.875, 0.875, 0.2931], ["Si", 0.0, 0.0, 0.2512], ["Si", 0.25, 0.25, 0.2512], ["Si", 0.0, 0.5, 0.2512], ["Si", 0.25, 0.75, 0.2512], ["Si", 0.5, 0.0, 0.2512], ["Si", 0.75, 0.25, 0.2512], ["Si", 0.5, 0.5, 0.2512], ["Si", 0.75, 0.75, 0.2512], ["Si", 0.125, 0.375, 0.2094], ["Si", 0.375, 0.125, 0.2094], ["Si", 0.125, 0.875, 0.2094], ["Si", 0.375, 0.625, 0.2094], ["Si", 0.625, 0.375, 0.2094], ["Si", 0.875, 0.125, 0.2094], ["Si", 0.625, 0.875, 0.2094], ["Si", 0.875, 0.625, 0.2094], ["Si", 0.0, 0.25, 0.1675], ["Si", 0.25, 0.0, 0.1675], ["Si", 0.0, 0.75, 0.1675], ["Si", 0.25, 0.5, 0.1675], ["Si", 0.5, 0.25, 0.1675], ["Si", 0.75, 0.0, 0.1675], ["Si", 0.5, 0.75, 0.1675], ["Si", 0.75, 0.5, 0.1675], ["Si", 0.125, 0.125, 0.1256], ["Si", 0.375, 0.375, 0.1256], ["Si", 0.125, 0.625, 0.1256], ["Si", 0.375, 0.875, 0.1256], ["Si", 0.625, 0.125, 0.1256], ["Si", 0.875, 0.375, 0.1256], ["Si", 0.625, 0.625, 0.1256], ["Si", 0.875, 0.875, 0.1256], ["Si", 0.9934, 0.0096, 0.0818], ["Si", 0.2427, 0.2536, 0.0798], ["Si", 0.0081, 0.4904, 0.085], ["Si", 0.2492, 0.7506, 0.0861], ["Si", 0.5008, 1.0, 0.0817], ["Si", 0.7542, 0.2472, 0.0831], ["Si", 0.4968, 0.5025, 0.0835], ["Si", 0.7458, 0.7522, 0.083], ["Si", 0.1129, 0.3762, 0.0334], ["Si", 0.3734, 0.1281, 0.04], ["Si", 0.1236, 0.8764, 0.0469], ["Si", 0.3641, 0.6249, 0.0427], ["Si", 0.6285, 0.3775, 0.045], ["Si", 0.8697, 0.1301, 0.0343], ["Si", 0.6222, 0.8712, 0.037], ["Si", 0.8792, 0.6171, 0.0496], ["Si", 0.9546, 0.2827, 0.9833], ["Si", 0.2642, 0.9726, 0.0031], ["Si", 0.0081, 0.7346, 0.0089], ["Si", 0.2112, 0.5432, 0.997], ["Si", 0.5229, 0.2419, 0.0017], ["Si", 0.7199, 0.0206, 0.9926], ["Si", 0.4655, 0.7631, 0.9983], ["Si", 0.7682, 0.4934, 0.0045], ["O", 0.1211, 0.6258, 0.7545], ["O", 0.149, 0.2014, 0.6923], ["N", 0.0017, 0.698, 0.6794], ["O", 0.1822, 0.0222, 0.9647], ["O", 0.3977, 0.2845, 0.4532], ["O", 0.7331, 0.083, 0.7741], ["N", 0.6103, 0.1315, 0.9802], ["N", 0.8385, 0.3909, 0.9707], ["N", 0.1207, 0.6634, 0.8347], ["O", 0.8097, 0.3373, 0.4556], ["O", 0.9085, 0.8384, 0.8942], ["Ge", 0.1139, 0.9242, 0.5078], ["Ge", 0.3544, 0.3723, 0.9366], ["N", 0.5167, 0.9265, 0.5538], ["O", 0.4039, 0.9049, 0.7352], ["Ge", 0.9236, 0.3146, 0.6902], ["O", 0.5548, 0.1757, 0.5242], ["Ge", 0.4322, 0.9781, 0.8681], ["O", 0.6271, 0.5993, 0.7403], ["Ge", 0.8483, 0.632, 0.6656], ["N", 0.7599, 0.9976, 0.9421], ["O", 0.1653, 0.4769, 0.671], ["O", 0.2267, 0.0886, 0.773], ["Ge", 0.1633, 0.8266, 0.8578], ["O", 0.9134, 0.2591, 0.6039], ["Ge", 0.7526, 0.8935, 0.9007], ["O", 0.6871, 0.3952, 0.5856], ["Al", 0.7437, 0.4815, 0.737], ["Ge", 0.58, 0.7959, 0.5852], ["O", 0.1456, 0.8148, 0.91], ["O", 0.3253, 0.8596, 0.8554], ["N", 0.6264, 0.6621, 0.5552], ["Al", 0.912, 0.8563, 0.8401], ["Al", 0.1807, 0.4897, 0.6128], ["O", 0.3671, 0.0784, 0.9036], ["O", 0.349, 0.8371, 0.43], ["O", 0.9842, 0.6011, 0.9063], ["O", 0.1545, 0.658, 0.4321], ["N", 0.3893, 0.6937, 0.7884], ["O", 0.1426, 0.3815, 0.8726], ["Ge", 0.0374, 0.5146, 0.8666], ["Al", 0.512, 0.577, 0.7785], ["O", 0.7969, 0.1896, 0.7128], ["O", 0.7034, 0.8694, 0.6086], ["O", 0.0501, 0.4915, 0.5826], ["O", 0.0002, 0.08, 0.7528], ["O", 0.3931, 0.4043, 0.8856], ["Ge", 0.4637, 0.8408, 0.782], ["O", 0.9176, 0.3835, 0.883], ["Ge", 0.7301, 0.7388, 0.7422], ["O", 0.7875, 0.5203, 0.5213], ["Ge", 0.4033, 0.9367, 0.5151], ["O", 0.2612, 0.8655, 0.5225], ["Ge", 0.971, 0.8474, 0.7015], ["Al", 0.6481, 0.1191, 0.9246], ["O", 0.8802, 0.8655, 0.7498], ["N", 0.6621, 0.7551, 0.8914], ["O", 0.1963, 0.3238, 0.6131], ["Al", 0.9735, 0.6283, 0.7898], ["O", 0.4292, 0.4637, 0.7514], ["O", 0.7435, 0.7423, 0.4744], ["Al", 0.1409, 0.0801, 0.7257], ["O", 0.9798, 0.3605, 0.7428], ["Ge", 0.7857, 0.3859, 0.9154], ["Ge", 0.717, 0.6333, 0.8547], ["Ge", 0.7394, 0.2633, 0.6183], ["O", 0.488, 0.3374, 0.9635], ["O", 0.8722, 0.8878, 0.4405], ["Ge", 0.2914, 0.3656, 0.8459], ["Ge", 0.0098, 0.34, 0.5737], ["Al", 0.7261, 0.9012, 0.66], ["N", 0.1096, 0.6481, 0.9833], ["O", 0.6265, 0.3654, 0.7143], ["O", 0.8241, 0.4837, 0.6886], ["O", 0.7049, 0.6108, 0.9809], ["O", 0.1193, 0.075, 0.5286], ["Al", 0.0107, 0.748, 0.9282], ["Ge", 0.6373, 0.6429, 0.9331], ["Ge", 0.6649, 0.2231, 0.7445], ["Ge", 0.2394, 0.624, 0.7958], ["N", 0.5007, 0.1586, 0.7438], ["O", 0.9291, 0.7978, 0.9725], ["Al", 0.0723, 0.077, 0.8048], ["Ge", 0.225, 0.314, 0.6665], ["O", 0.9858, 0.5222, 0.465], ["Ge", 0.3852, 0.6501, 0.6455], ["Al", 0.0205, 0.2496, 0.8821], ["O", 0.4971, 0.6965, 0.954], ["Al", 0.3841, 0.1293, 0.7867], ["N", 0.9874, 0.2121, 0.8256], ["O", 0.9454, 0.0986, 0.4649], ["O", 0.696, 0.1216, 0.5919], ["N", 0.6323, 0.8312, 0.7766], ["Ge", 0.4759, 0.4251, 0.7024], ["Ge", 0.6384, 0.0575, 0.5472], ["Al", 0.6639, 0.6194, 0.5013], ["Ge", 0.7296, 0.5444, 0.5763], ["O", 0.7581, 0.3498, 0.7758], ["Ge", 0.2214, 0.114, 0.9231], ["O", 0.2701, 0.4697, 0.8069], ["O", 0.2884, 0.5041, 0.9558], ["O", 0.4907, 0.5394, 0.6652], ["O", 0.1111, 0.9391, 0.453], ["Al", 0.6607, 0.9745, 0.8061], ["N", 0.2819, 0.7133, 0.6837], ["O", 0.368, 0.8735, 0.9873], ["N", 0.7016, 0.5228, 0.8994], ["O", 0.3797, 0.3123, 0.6802], ["O", 0.165, 0.2134, 0.457], ["N", 0.4805, 0.9942, 0.8129], ["O", 0.9975, 0.2298, 0.9392], ["O", 0.6125, 0.5725, 0.8207], ["N", 0.7478, 0.7515, 0.6864], ["Ge", 0.4803, 0.0372, 0.7054], ["Al", 0.8899, 0.4239, 0.4914], ["Ge", 0.9268, 0.326, 0.7922], ["O", 0.3459, 0.0187, 0.6755], ["O", 0.6208, 0.9935, 0.6865], ["O", 0.5809, 0.0066, 0.8895], ["O", 0.8756, 0.9707, 0.6811], ["N", 0.9935, 0.3148, 0.5197], ["O", 0.4749, 0.7699, 0.6258], ["O", 0.6497, 0.6442, 0.4105], ["O", 0.3024, 0.5844, 0.6051], ["O", 0.3518, 0.2336, 0.8255], ["Al", 0.2873, 0.8748, 0.6943], ["O", 0.8318, 0.6077, 0.6125], ["Al", 0.5082, 0.1797, 0.4737], ["O", 0.6333, 0.1685, 0.4402], ["O", 0.7455, 0.9802, 0.5172], ["Al", 0.146, 0.6228, 0.6982], ["O", 0.8452, 0.6152, 0.7557], ["O", 0.1282, 0.1247, 0.8807], ["Ge", 0.053, 0.1823, 0.4946], ["O", 0.7735, 0.946, 0.8448], ["O", 0.9696, 0.4808, 0.8148], ["O", 0.7082, 0.2511, 0.9028], ["O", 0.2506, 0.2558, 0.9474], ["Al", 0.8377, 0.8725, 0.4955], ["O", 0.8577, 0.6999, 0.8285], ["N", 0.4377, 0.0212, 0.4701], ["O", 0.9803, 0.8465, 0.5198], ["N", 0.0613, 0.917, 0.8249], ["O", 0.5533, 0.5425, 0.4715], ["Al", 0.8501, 0.0427, 0.7347], ["O", 0.1284, 0.9228, 0.7061]]}, "structure_after_r2scan": {"lattice_angstrom": [[10.88, 0.0, 0.0], [0.0, 10.88, 0.0], [0.0, 0.0, 32.476]], "sites_fractional": [["Si", 0.9825, 0.9808, 0.4303], ["Si", 0.2733, 0.2514, 0.4275], ["Si", 0.0489, 0.5485, 0.4225], ["Si", 0.246, 0.7463, 0.4067], ["Si", 0.4388, 0.9535, 0.4219], ["Si", 0.7432, 0.2471, 0.4229], ["Si", 0.5497, 0.5368, 0.4213], ["Si", 0.7547, 0.7533, 0.4215], ["Si", 0.1455, 0.385, 0.3836], ["Si", 0.3642, 0.116, 0.3785], ["Si", 0.116, 0.8806, 0.3711], ["Si", 0.3878, 0.6169, 0.3745], ["Si", 0.6289, 0.3756, 0.3766], ["Si", 0.8771, 0.1282, 0.3776], ["Si", 0.6207, 0.8838, 0.3829], ["Si", 0.8886, 0.6316, 0.3795], ["Si", 0.0096, 0.257, 0.3391], ["Si", 0.2472, 0.0018, 0.3332], ["Si", 0.9969, 0.75, 0.3329], ["Si", 0.2544, 0.499, 0.3348], ["Si", 0.4974, 0.2464, 0.3374], ["Si", 0.7481, 0.0024, 0.3372], ["Si", 0.5073, 0.7553, 0.3362], ["Si", 0.7572, 0.5039, 0.3369], ["Si", 0.125, 0.125, 0.2931], ["Si", 0.375, 0.375, 0.2931], ["Si", 0.125, 0.625, 0.2931], ["Si", 0.375, 0.875, 0.2931], ["Si", 0.625, 0.125, 0.2931], ["Si", 0.875, 0.375, 0.2931], ["Si", 0.625, 0.625, 0.2931], ["Si", 0.875, 0.875, 0.2931], ["Si", 0.0, 0.0, 0.2512], ["Si", 0.25, 0.25, 0.2512], ["Si", 0.0, 0.5, 0.2512], ["Si", 0.25, 0.75, 0.2512], ["Si", 0.5, 0.0, 0.2512], ["Si", 0.75, 0.25, 0.2512], ["Si", 0.5, 0.5, 0.2512], ["Si", 0.75, 0.75, 0.2512], ["Si", 0.125, 0.375, 0.2094], ["Si", 0.375, 0.125, 0.2094], ["Si", 0.125, 0.875, 0.2094], ["Si", 0.375, 0.625, 0.2094], ["Si", 0.625, 0.375, 0.2094], ["Si", 0.875, 0.125, 0.2094], ["Si", 0.625, 0.875, 0.2094], ["Si", 0.875, 0.625, 0.2094], ["Si", 0.0, 0.25, 0.1675], ["Si", 0.25, 0.0, 0.1675], ["Si", 0.0, 0.75, 0.1675], ["Si", 0.25, 0.5, 0.1675], ["Si", 0.5, 0.25, 0.1675], ["Si", 0.75, 0.0, 0.1675], ["Si", 0.5, 0.75, 0.1675], ["Si", 0.75, 0.5, 0.1675], ["Si", 0.125, 0.125, 0.1256], ["Si", 0.375, 0.375, 0.1256], ["Si", 0.125, 0.625, 0.1256], ["Si", 0.375, 0.875, 0.1256], ["Si", 0.625, 0.125, 0.1256], ["Si", 0.875, 0.375, 0.1256], ["Si", 0.625, 0.625, 0.1256], ["Si", 0.875, 0.875, 0.1256], ["Si", 0.9935, 0.0083, 0.0823], ["Si", 0.2443, 0.2521, 0.0801], ["Si", 0.01, 0.4889, 0.0851], ["Si", 0.2509, 0.7472, 0.0862], ["Si", 0.5017, 0.9985, 0.0818], ["Si", 0.7558, 0.2452, 0.0832], ["Si", 0.4982, 0.5, 0.0836], ["Si", 0.7461, 0.7516, 0.0833], ["Si", 0.1126, 0.3714, 0.0336], ["Si", 0.3731, 0.125, 0.0402], ["Si", 0.1235, 0.874, 0.0483], ["Si", 0.3659, 0.621, 0.0427], ["Si", 0.6282, 0.3733, 0.0453], ["Si", 0.8701, 0.1258, 0.0341], ["Si", 0.6218, 0.8683, 0.0369], ["Si", 0.8772, 0.6134, 0.0508], ["Si", 0.9553, 0.2758, 0.9844], ["Si", 0.2637, 0.968, 0.0044], ["Si", 0.007, 0.732, 0.0105], ["Si", 0.2127, 0.5384, 0.9976], ["Si", 0.5231, 0.2368, 0.0019], ["Si", 0.719, 0.0166, 0.9929], ["Si", 0.4652, 0.7603, 0.9988], ["Si", 0.7683, 0.4881, 0.0056], ["O", 0.1201, 0.6104, 0.7559], ["O", 0.1471, 0.1834, 0.6942], ["N", 0.0005, 0.6808, 0.6808], ["O", 0.1765, 0.0146, 0.9667], ["O", 0.396, 0.2765, 0.4546], ["O", 0.733, 0.0672, 0.7749], ["N", 0.6098, 0.1264, 0.9801], ["N", 0.8405, 0.3856, 0.9722], ["N", 0.1194, 0.6482, 0.836], ["O", 0.8133, 0.3357, 0.4541], ["O", 0.9135, 0.8225, 0.8954], ["Ge", 0.1141, 0.915, 0.5083], ["Ge", 0.3511, 0.3645, 0.9377], ["N", 0.5184, 0.9117, 0.5537], ["O", 0.4029, 0.8881, 0.7364], ["Ge", 0.9283, 0.2998, 0.6918], ["O", 0.5549, 0.1639, 0.5253], ["Ge", 0.4301, 0.9712, 0.8687], ["O", 0.6259, 0.5837, 0.7418], ["Ge", 0.847, 0.6158, 0.6671], ["N", 0.7579, 0.9896, 0.9422], ["O", 0.1647, 0.4565, 0.6734], ["O", 0.2265, 0.0733, 0.7744], ["Ge", 0.1649, 0.8125, 0.8596], ["O", 0.9085, 0.2255, 0.6052], ["Ge", 0.7606, 0.8808, 0.9024], ["O", 0.6998, 0.377, 0.5836], ["Al", 0.7425, 0.466, 0.7384], ["Ge", 0.5771, 0.7805, 0.586], ["O", 0.1497, 0.8008, 0.9119], ["O", 0.3261, 0.8489, 0.8564], ["N", 0.6249, 0.6468, 0.5561], ["Al", 0.9143, 0.8413, 0.8412], ["Al", 0.1773, 0.4637, 0.6145], ["O", 0.3645, 0.0627, 0.9068], ["O", 0.3492, 0.8322, 0.4301], ["O", 0.9905, 0.5864, 0.9091], ["O", 0.1548, 0.6547, 0.4327], ["N", 0.3882, 0.6782, 0.7894], ["O", 0.1425, 0.3685, 0.8734], ["Ge", 0.0374, 0.502, 0.8677], ["Al", 0.5113, 0.5615, 0.7802], ["O", 0.7991, 0.1741, 0.7135], ["O", 0.7009, 0.851, 0.6102], ["O", 0.0402, 0.4634, 0.5873], ["O", 0.9993, 0.0628, 0.7546], ["O", 0.3914, 0.3911, 0.8865], ["Ge", 0.4625, 0.8259, 0.7838], ["O", 0.9173, 0.3738, 0.884], ["Ge", 0.7287, 0.7229, 0.7441], ["O", 0.7902, 0.5133, 0.5214], ["Ge", 0.4042, 0.9273, 0.5153], ["O", 0.2614, 0.8569, 0.5227], ["Ge", 0.9724, 0.83, 0.7033], ["Al", 0.6469, 0.1109, 0.924], ["O", 0.8811, 0.8486, 0.7512], ["N", 0.6639, 0.7471, 0.8923], ["O", 0.2042, 0.3018, 0.6158], ["Al", 0.973, 0.6128, 0.7909], ["O", 0.4304, 0.4478, 0.753], ["O", 0.7425, 0.735, 0.475], ["Al", 0.1397, 0.0622, 0.7278], ["O", 0.9798, 0.3449, 0.7443], ["Ge", 0.7862, 0.3786, 0.9169], ["Ge", 0.7171, 0.623, 0.8559], ["Ge", 0.7321, 0.2462, 0.6205], ["O", 0.4851, 0.3352, 0.9651], ["O", 0.8705, 0.8787, 0.4403], ["Ge", 0.2908, 0.3506, 0.8467], ["Ge", 0.9954, 0.3157, 0.575], ["Al", 0.7262, 0.8838, 0.6614], ["N", 0.1105, 0.6459, 0.9854], ["O", 0.6272, 0.3499, 0.7157], ["O", 0.8239, 0.4671, 0.6901], ["O", 0.7014, 0.603, 0.9821], ["O", 0.1182, 0.0668, 0.5282], ["Al", 0.0161, 0.7333, 0.9309], ["Ge", 0.6363, 0.636, 0.9342], ["Ge", 0.6663, 0.2065, 0.7451], ["Ge", 0.2383, 0.6089, 0.7974], ["N", 0.5026, 0.1418, 0.7447], ["O", 0.928, 0.7902, 0.9733], ["Al", 0.0722, 0.0627, 0.8068], ["Ge", 0.2279, 0.2942, 0.6688], ["O", 0.9907, 0.5145, 0.4658], ["Ge", 0.3804, 0.6307, 0.6457], ["Al", 0.0193, 0.2387, 0.8835], ["O", 0.4969, 0.6945, 0.9544], ["Al", 0.3845, 0.115, 0.7872], ["N", 0.9861, 0.1978, 0.827], ["O", 0.9426, 0.0883, 0.4648], ["O", 0.6847, 0.1043, 0.5949], ["N", 0.6319, 0.8164, 0.7787], ["Ge", 0.4762, 0.409, 0.704], ["Ge", 0.637, 0.0446, 0.5484], ["Al", 0.6651, 0.6099, 0.5021], ["Ge", 0.7305, 0.5302, 0.5768], ["O", 0.7581, 0.3343, 0.777], ["Ge", 0.2185, 0.104, 0.9249], ["O", 0.27, 0.4538, 0.8073], ["O", 0.2829, 0.4976, 0.9552], ["O", 0.4874, 0.5202, 0.6654], ["O", 0.1111, 0.931, 0.4537], ["Al", 0.6606, 0.9609, 0.8084], ["N", 0.28, 0.6955, 0.6843], ["O", 0.3665, 0.8696, 0.9878], ["N", 0.7023, 0.5154, 0.901], ["O", 0.3807, 0.2924, 0.6841], ["O", 0.1595, 0.2098, 0.4565], ["N", 0.479, 0.9798, 0.8133], ["O", 0.9974, 0.2217, 0.9403], ["O", 0.6131, 0.5609, 0.822], ["N", 0.7457, 0.7343, 0.6881], ["Ge", 0.4807, 0.0198, 0.7066], ["Al", 0.8921, 0.4176, 0.4916], ["Ge", 0.9259, 0.3117, 0.7937], ["O", 0.3485, 0.9995, 0.6758], ["O", 0.6228, 0.9755, 0.6889], ["O", 0.5797, 0.0073, 0.8871], ["O", 0.8763, 0.9519, 0.6825], ["N", 0.9863, 0.3022, 0.5204], ["O", 0.469, 0.751, 0.6253], ["O", 0.6495, 0.6419, 0.4099], ["O", 0.2954, 0.563, 0.6062], ["O", 0.3523, 0.218, 0.8268], ["Al", 0.2881, 0.8568, 0.6952], ["O", 0.8296, 0.5945, 0.6138], ["Al", 0.5081, 0.1722, 0.4748], ["O", 0.6341, 0.1656, 0.4413], ["O", 0.7482, 0.9725, 0.5185], ["Al", 0.1452, 0.6045, 0.6994], ["O", 0.8439, 0.5991, 0.7572], ["O", 0.1276, 0.1144, 0.882], ["Ge", 0.0495, 0.173, 0.4941], ["O", 0.7771, 0.9322, 0.8462], ["O", 0.9706, 0.466, 0.8157], ["O", 0.7092, 0.2443, 0.9041], ["O", 0.2499, 0.2462, 0.9487], ["Al", 0.8379, 0.8638, 0.4962], ["O", 0.8587, 0.6854, 0.8298], ["N", 0.4387, 0.0135, 0.4705], ["O", 0.9809, 0.8363, 0.5197], ["N", 0.0635, 0.9025, 0.8263], ["O", 0.5563, 0.5343, 0.4711], ["Al", 0.8501, 0.0261, 0.7358], ["O", 0.1289, 0.9048, 0.708]]}, "definitions": "The barrier for holes is the channel's valence edge less the insulator's, and that for electrons is the insulator's conduction edge less the channel's. By our own rule, the glass's valence edge passes over one filled level for every 20 anions, which in oxides usually puts it 0.2 to 0.7 eV under the highest, and with nitrogen can put it further. Its conduction edge passes over up to as many empty levels that are spread over fewer than ten atoms.", "notes_on_the_results": {"why_null": "Most of this design's stacks have no gap, so charge can cross their interfaces and pin the line-up. The mean barriers are left null, as are those of each stack with no gap."}, "run_times": ["r²SCAN and HSE06 on the channel's crystal in our DFT code (8 atoms): 26 s on 16 vCPUs (Intel Xeon).", "melt, quench and vibrations of the glass with PET-MAD, 6 runs (119 atoms): 2,184 to 2,567 s each on 4 vCPUs (AMD EPYC).", "r²SCAN relaxation of the glass in our DFT code, 6 runs (119 atoms): 237 to 521 s each on 16 vCPUs (Intel Xeon).", "levels of the glass in our DFT code, once with HSE06 and twice with dielectric-dependent PBE0, 6 runs (119 atoms): 256 to 928 s each on 16 vCPUs (AMD EPYC, Intel Xeon).", "melt and quench of the insulator on the channel with PET-MAD, 10 runs (234 atoms): 526 to 2,603 s each on 16 vCPUs (AMD EPYC, Intel Xeon).", "r²SCAN relaxation of the stack in our DFT code, 10 runs (234 atoms): 200 to 549 s each on 16 vCPUs (AMD EPYC, Intel Xeon)."]}